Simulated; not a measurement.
{"formula": "La2Ag4Al5", "space_group": "Fmmm", "property": "plasma frequency and Fermi velocity", "method": {"name": "r²SCAN", "program": "The DFT code and BoltzTraP2 26.3.1", "known_error": "In our tests on 28 metals, its plasma frequencies missed the measured ones by 13% in the median and were mostly too high, most of all in the magnets Fe and FeSn, at 1.7 and 2.6 times the measured."}, "notes": ["BoltzTraP2 interpolated the bands from 433 irreducible k-points. The sums over the Fermi surface are at 300 K, without spin–orbit coupling. The plasma frequency is Drude's, unscreened. All electrons are taken to have one mean free path λ, which isn't calculated. Correlations that make electrons heavier are left out."], "values": {"plasma_frequency_eV": 3.16, "rms_fermi_velocity_1e5_m_per_s": 4.79, "resistivity_times_mean_free_path_1e-16_ohm_m2": 25.8, "lowest_plasma_frequency_eV": 2.6, "highest_plasma_frequency_eV": 3.43, "resistivity_times_mean_free_path_along_best_axis_1e-16_ohm_m2": 21.3, "resistivity_times_mean_free_path_along_worst_axis_1e-16_ohm_m2": 39.6}, "structure": {"cell": {"a": 5.536, "b": 9.812, "c": 17.094}, "sites": [["La", "8i", 0, 0, 0.3789], ["Ag", "16m", 0, 0.1635, 0.1303], ["Al", "4a", 0, 0, 0], ["Al", "8e", 0.25, 0.25, 0], ["Al", "8f", 0.25, 0.25, 0.25]], "relaxed_in": "r²SCAN", "starting_structure": "a calculated one from the Alexandria database"}, "ground_state": {"method": "r²SCAN", "program": "dft", "energy_above_hull_meV_per_atom": 76, "magnetic_order": "none"}, "notes_on_the_results": {"notes": ["The plasma frequency is 3.43 eV along b, 3.38 along a and 2.60 along c, with a root mean square of 3.16. On their own k-mesh, these sums have 0.35 states per eV and atom at the Fermi level.", "The resistivity times λ is 21.3 × 10⁻¹⁶ Ω m² along b, 22.7 along a and 39.6 along c, with a harmonic mean of 25.8."]}, "run_times": {"this_property": ["r²SCAN single point with band energies, 5 runs (11 atoms, 192 k-points): from 12 s (bands at 70 k-points) to 37 s (bands at 320 k-points) on 16 vCPUs (Intel Xeon), summing to 2.2 min.", "BoltzTraP2, band interpolation and Boltzmann transport, 3 runs (11 atoms, 5 bands): from 4 s (70 irreducible k-points) to 5 s (433 irreducible k-points) on 4 vCPUs (AMD EPYC), summing to 14 s.", "Together these used 37 vCPU-minutes."]}}